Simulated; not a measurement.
{"formula": "Y2CuSi2", "space_group": "C2/m", "property": "electric field gradients and quadrupole couplings", "method": {"name": "r²SCAN", "program": "dft", "known_error": "In our tests on 74 crystals, none a known magnet or with a U, 83 quadrupole couplings lay typically 10% from the measured ones, but small ones can be far off, and in four salts with nearly degenerate d orbitals Fe's Mössbauer splittings were mostly 1.6 to 3 times too large."}, "notes": ["The gradients are for atoms at rest. Vzz is the tensor's principal value of largest size. A coupling is the size of eQVzz/h, for the isotope's tabulated quadrupole moment Q (Stone, IAEA, INDC(NDS)-0833, 2021). A site's number counts its element's sites in the structure's order.", "The gradients are those of the magnetic state, whose order, uneven filling of the orbitals or slight distortion can give a site a gradient or an asymmetry that the structure's symmetry forbids. Where it makes a site's atoms differ, the largest is given. An NQR line leaves out the hyperfine field of that order, which would split it.", "The remaining notes are on the crystal's structure and ground state.", "r²SCAN can give a metal moments that are too large, or that the real one lacks, and can choose the wrong order."], "caution": "Some of these results are doubtful; see the notes after them.", "values": {"sites": {"Y1": {"Vzz_1e21_V_per_m2": 3.35, "asymmetry": 0.28}, "Y2": {"Vzz_1e21_V_per_m2": 2.86, "asymmetry": 0.7}, "Cu": {"Vzz_1e21_V_per_m2": 1.39, "asymmetry": 0.23, "Vzz_axis": "along c", "isotope": "63Cu", "quadrupole_coupling_size_MHz": 7.4, "highest_NQR_line_MHz": 3.73}, "Si1": {"Vzz_1e21_V_per_m2": 3.77, "asymmetry": 0.09}, "Si2": {"Vzz_1e21_V_per_m2": 3.23, "asymmetry": 0.71}}}, "structure": {"cell": {"a": 10.374, "b": 4.198, "c": 10.133, "beta": 118.64}, "sites": [["Y", "4i", 0.0092, 0, 0.3276], ["Y", "4i", 0.1898, 0, 0.1016], ["Cu", "4i", 0.2727, 0, 0.6428], ["Si", "4i", 0.3613, 0, 0.4359], ["Si", "4i", 0.4909, 0, 0.1174]], "relaxed_in": "r²SCAN", "starting_structure": "a calculated one from the Alexandria database"}, "ground_state": {"method": "r²SCAN", "program": "dft", "energy_above_hull_meV_per_atom": 44, "magnetic_order": "ferromagnetic", "kind_of_order_is_decided_in_this_method": false}, "notes_on_the_results": {"notes": ["By Löwdin's projections, Cu's d orbitals hold 9.68 electrons, and dxy + dx²−y² − (dxz + dyz)/2 − dz² is −0.03, with z along the axis of Vzz. These counts move charge from anions to cations, so they compare only between sites with like neighbours, and to about 0.03 electron. A positive imbalance makes Vzz more positive, but uneven p orbitals, which aren't counted, often outweigh it.", "At Y1, Y2, Si1 and Si2, a coarser mesh of k-points may change the gradient by up to a quarter, or by 0.04 × 10²¹ V/m² where it is small.", "The remaining notes are on the crystal's structure and ground state.", "The magnetic order is undecided, since the lowest states are too close to rank with confidence."]}, "run_times": {"this_property": ["r²SCAN single point with electric field gradients, 2 runs (10 atoms, spin-polarised): 90 s (960 k-points) and 2.7 min (2,304 k-points) on 16 vCPUs (AMD EPYC).", "r²SCAN single point (10 atoms, 512 k-points, spin-polarised): 58 s on 16 vCPUs (AMD EPYC).", "Together these used 82 vCPU-minutes."]}}